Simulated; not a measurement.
{"formula": "Fe2Mo3O8", "space_group": "P6_3mc", "property": "relaxed structure and ground state", "method": {"name": "LDA", "program": "dft", "in_general": "The crystal is relaxed with density functional theory in a plane-wave PAW code, using LDA, the local density approximation, with spin. DFT starts from a learned potential's guess (PET-MAD or PET-OMat) where that lies near the starting structure, and from the starting structure too where the guess goes far. A few collinear magnetic orders are tried wherever a moment survives, and the relaxation keeps the starting symmetry unless such an order lowers it. All this is at 0 K, for perfectly ordered crystals, without zero-point energy, spin–orbit coupling, a Hubbard U or long-range dispersion forces.", "caveats": ["The ground state's runs didn't search the filling of the open d or f shell, so a state of lower energy, perhaps with a gap, may have been missed.", "Its PAW files were made for PBE, and in tests two programs' LDA formation energies typically differed by 0.01 eV per atom, and by 0.02 in oxides."]}, "caution": "Some of these results are doubtful; see the notes after them.", "values": {"volume_Å3_per_atom": 10.42, "density_g_per_cm3": 6.46, "formation_energy_eV_per_atom": -1.908, "band_gap_eV": 0.0, "magnetic_order": "antiferromagnetic", "net_spin_moment_μB_per_formula_unit": 0.0, "largest_atomic_spin_moment_μB": 3.1}, "structure": {"cell": {"a": 5.708, "c": 9.606}, "sites": [["Fe", "2b", "1/3", "2/3", 0], ["Fe", "2b", "1/3", "2/3", 0.4254], ["Mo", "6c", 0.1458, 0.8542, 0.6949], ["O", "2a", 0, 0, 0.0506], ["O", "2b", "1/3", "2/3", 0.7999], ["O", "6c", 0.1704, 0.8296, 0.3156], ["O", "6c", 0.4899, 0.5101, 0.5736]], "relaxed_in": "LDA", "starting_structure": "a measured one from the Crystallography Open Database", "before_relaxation": {"space_group": "P6_3mc", "cell": {"a": 5.781, "c": 10.06}, "sites": [["Fe", "2b", "1/3", "2/3", 0], ["Fe", "2b", "1/3", "2/3", 0.4384], ["Mo", "6c", 0.146, 0.854, 0.7004], ["O", "2a", 0, 0, 0.0581], ["O", "2b", "1/3", "2/3", 0.8018], ["O", "6c", 0.1665, 0.8335, 0.3152], ["O", "6c", 0.4872, 0.5128, 0.5859]]}}, "measured": ["Measured at an unlisted temperature: a = 5.781 Å and c = 10.060 Å (Kanazawa and Sasaki, Acta Crystallographica C, 1986; COD 9007714). The relaxed volume is 6.9% smaller. In the measured cell, the relaxed fractional coordinates put every atom within 0.08 Å of its measured place."], "notes_on_the_results": {"notes": ["Relaxed Fe₂Mo₃O₈: space group P6_3mc, 26 atoms in the primitive cell, 10.42 Å³ per atom, 6.46 g/cm³", "Neighbours: Fe1 has 4 O (3 at 1.89 and 1 at 1.92 Å) [FeO₄ tetrahedron]. Fe2 has 6 O (3 at 1.93 and 3 at 2.10 Å) [FeO₆ octahedron, angles 79 to 94°]. Mo has 6 O at 1.96 to 2.11 Å and 2 Mo at 2.50 Å [MoO₆ octahedron, angles 79 to 101°]. O1 has 3 Mo at 2.00 Å. O2 has 1 Fe at 1.92 Å and 3 Mo at 2.11 Å. O3 has 1 Fe at 1.93 Å and 2 Mo at 1.96 Å. O4 has 2 Fe at 1.89 and 2.10 Å and 2 Mo at 2.08 Å. The shortest Fe–Mo distance is 3.18 Å and Fe–Fe 3.37 Å.", "DFT ends in this structure from the starting structure. From a learned potential's guess it ends with 20 of the 26 atoms over 0.15 Å from their places here, by up to 0.49 Å for O, in a cell that is strained by up to 5%. That is 782 meV higher for all 26 atoms together.", "Formation energy: −1.908 eV per atom, from hcp Fe (space group P6_3/mmc; LDA puts this form 160 meV per atom lower than bcc Fe), bcc Mo (space group Im-3m) and O₂ molecules.", "Magnetism: antiferromagnetic, with no net moment. Spins are opposed in all of the Fe1–Fe2 pairs at 3.37 Å and in none at 4.09 Å. The spins form alternating (100) layers, 1.6 to 3.3 Å apart. The moments within atomic spheres, whose radii are about 0.4 of each atom's shortest bond and so grow with it, are Fe1 ±3.10, Fe2 ±3.03, Mo ±0.05, O2 ±0.07, O3 ±0.04, O4 ±0.06 μB.", "This is the lowest state found from 16 collinear starts. On the structure relaxed from parallel spins, rougher runs with fewer k-points give the states these energies in meV per Fe, by the share of pairs that are opposed: this order (all of Fe1–Fe2 at 3.36 Å, none at 4.16 Å and all of Fe1–Fe1 at 5.86 Å), −25; all of Fe1–Fe2 at 3.36 Å, all at 4.16 Å and none of Fe1–Fe1 at 5.86 Å, −16.3; half of Fe1–Fe2 at 3.36 Å, half at 4.16 Å and none of Fe1–Fe1 at 5.86 Å, −12.7; parallel, 0. With each relaxed and with the full k-points, this state lies 42 meV per Fe below parallel spins. The list leaves out further states, from −11.2 up.", "The Fe ions lie on a symmetry axis with their d level partly filled. Uniform strains that split it led to no clearly lower state, but no run started from a Jahn–Teller distortion that alternates from ion to ion. So LDA could have missed a gap that needs such a distortion, or an order of the orbitals or charges.", "Band gap (LDA): none, so it is a metal. The density of states at the Fermi level, averaged over about 0.1 eV, is 0.81 per eV per atom."]}, "run_times": {"this_calculation": ["LDA single point (26 atoms, 48 k-points, spin-polarised): 61 s on 4 vCPUs (Intel Xeon).", "LDA relaxation, 21 runs (26 atoms): from 8 s (196 k-points, 2 steps) to 2.2 min (144 k-points, spin-polarised, 10 steps) on 16 vCPUs, summing to 17 min.", "LDA single point, 29 runs (26 atoms): from 13 s (75 k-points, light settings) to 53 s (75 k-points, spin-polarised, light settings) on 4 vCPUs, summing to 15 min.", "LDA single point, 18 runs (spin-polarised): from 10 s (26 atoms, 75 k-points, light settings) to 1.9 min (52 atoms, 54 k-points, light settings) on 16 vCPUs, summing to 13 min.", "LDA single point with band energies (26 atoms, 405 k-points, bands at 130 k-points, spin-polarised): 51 s on 16 vCPUs (AMD EPYC).", "Together these used 9.4 vCPU-hours."]}}